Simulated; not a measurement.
{"formula": "CuPt2S4", "space_group": "P2/m", "property": "point defect", "of": {"defect": "N on S's site", "site": ["S", "4o", 0.2834, 0.2676, 0.2308]}, "method": {"name": "r²SCAN supercell at one k-point, searched from several starting structures in PBEsol, corrected for its size, and set against HSE06's band edges", "program": "VASP 6.6.1, with our DFT code for the band edges and the permittivity, and pydefect 0.10.1 for the correction", "known_error": "Twenty-four acceptors' levels were 0.26 eV from measured ones on average, and mostly too deep; formation energies were 0.5 eV off for Schottky and Frenkel pairs, nearly all in halides, and a like calculation of neutral oxygen vacancies was 0.8 eV off."}, "notes": ["Charges from +1 to −1 were calculated, in a supercell of 56 atoms whose images lie 9.7 Å apart. There, at one mean-value k-point, away from Γ, VASP relaxed twelve defect structures with PBEsol, and then, with r²SCAN, the best at each charge that the defect held. A relaxation stops, often at its first step in the second functional, once it is predicted to gain under 4 meV more in the first or 8 meV in the second, and that gain is counted. One that runs out of steps may have up to 50 meV left. The size correction (after Kumagai and Oba) uses a static permittivity of 14 to 25 by axis. Of three sites it is on the one that is lowest at a charge of −1, by 0.27 and 0.53 eV in PBEsol. Its other charges were started only there, and on another site its levels may differ.", "This method can miss carriers that trap themselves on low-spin Co in its oxides, so it may miss one on Pt here, and a shallow level may in truth be deep.", "N₂ is taken as no richer than at 1000 K and 1 bar, and all else is at 0 K.", "Only the nearest neighbours are listed, so longer bonds may be left out.", "The remaining notes are on the crystal's structure and ground state.", "r²SCAN puts Cu's and Ag's filled d levels too high, so such a compound's gap is typically 0.6 to 1.1 eV too narrow, and can close."], "caution": "Some of these results are doubtful; see the notes after them.", "values": {"host_band_gap_eV": 0.9, "stable_charges": [0, -1], "transition_levels": [{"charges": "0/-1", "above_valence_band_eV": 0.03, "below_conduction_band_eV": 0.87, "kind": "shallow acceptor"}], "formation_energy_with_fermi_level_at_valence_band_top_eV": {"0": 4.19, "-1": 4.22}, "formation_energy_with_fermi_level_in_mid_gap_eV": 3.77, "growth_for_these_energies": {"favours_the_defect": "most", "chemical_potentials_from_elements_at_0_K_eV": {"N": -1.03, "S": -0.31}, "in_equilibrium_with": ["N₂ gas at 1000 K and 1 bar", "solid PtS from the Materials Project", "solid CuS from our own calculations"]}}, "structure": {"cell": {"a": 6.23, "b": 6.931, "c": 6.417, "beta": 115.22}, "sites": [["Cu", "2m", 0.1612, 0, 0.3577], ["Pt", "1b", 0, 0.5, 0], ["Pt", "1h", 0.5, 0.5, 0.5], ["Pt", "2j", 0.5, 0.2484, 0], ["S", "2m", 0.2468, 0, 0.755], ["S", "2n", 0.2366, 0.5, 0.783], ["S", "4o", 0.2834, 0.2676, 0.2308]], "relaxed_in": "r²SCAN", "starting_structure": "a calculated one from the Materials Project"}, "ground_state": {"method": "r²SCAN", "program": "our DFT code", "energy_above_hull_meV_per_atom": 0, "magnetic_order": "none"}, "notes_on_the_results": {"notes": ["Aligned by the mean electrostatic potential, HSE06's valence-band top lies 0.53 eV below r²SCAN's, and its conduction-band bottom 0.11 eV above r²SCAN's, whose gap is 0.26 eV with the supercell's settings. These values leave out spin–orbit coupling, which widens the ground state's gap by 0.07 eV. Unless it is said below, a deep level stays put while those edges move, so its depth changes by that edge's shift.", "The level (0/−1) is shallow: no deeper state of its hole was found by a search that began in PBEsol, and a hydrogen-like model with a calculated band mass of 0.73 free-electron masses binds it by roughly 0.033 eV.", "At a charge of −1, it has 1 Cu at 1.97 Å and 3 Pt at 2.10 to 2.19 Å, where S had 1 Cu at 2.28 Å and 3 Pt at 2.33 to 2.39 Å.", "With the Fermi level at the valence-band top, the formation energy is 4.78 eV at a charge of +1. By these runs that charge is never stable, and in a larger cell the defect may not keep it."]}, "run_times": {"this_property": ["Our DFT code, r²SCAN single point (14 atoms, 40 k-points): 9 s on 4 vCPUs (AMD EPYC).", "Our DFT code, HSE06 single point with band energies (14 atoms, 72 k-points, bands at 6 k-points): 4.0 min on 16 vCPUs (AMD EPYC).", "Our DFT code, HSE06 single point (14 atoms, 72 k-points): 3.0 min on 16 vCPUs (AMD EPYC).", "Our DFT code, r²SCAN single point with band energies (14 atoms, 90 k-points, bands at 4 k-points): 18 s on 4 vCPUs (AMD EPYC).", "Our DFT code, r²SCAN DFPT Γ-point phonons, permittivity and Born charges with their ground state (14 atoms, 168 k-points, further k-points of its own for the field's response): 4.8 min on 16 vCPUs (AMD EPYC).", "pydefect, finite-size charge corrections, 12 runs: 2 to 3 s each on 4 vCPUs, summing to 30 s.", "Its runs, timed or not, include those on the perfect crystal, and any on an element, but not those behind its hull of competing phases."]}}